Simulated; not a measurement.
{"formula": "Nd(ClO4)3", "space_group": "P6_3/m", "property": "electric field gradients and quadrupole couplings", "method": {"name": "r²SCAN", "program": "our DFT code", "known_error": "In our tests on 74 crystals, 83 quadrupole couplings of various elements lay typically 10% from the measured ones, and within 25% four times in five, though small ones can be far off."}, "notes": ["The gradients are for atoms at rest. Vzz is the tensor's principal value of largest size. A coupling is the size of eQVzz/h, for the isotope's tabulated quadrupole moment Q (Stone, IAEA, INDC(NDS)-0833, 2021). A site's number counts its element's sites in the structure's order.", "Any hyperfine field from the 4f moments of Nd is left out.", "The remaining notes are on the crystal's structure and ground state.", "Nd is calculated as trivalent, with its 4f electrons held in the core, so their moment and levels are left out. Its PAW file is pslibrary's, regenerated with an added f projector that was set by agreement with VASP.", "The gap in r²SCAN is usually too narrow, but the 4f levels that are left out, above all Pr's and Tb's, can really lie inside a wide gap, and make the real one narrower still."], "caution": "The crystal's structure or ground state is in some doubt; see the notes after the results.", "structure": {"cell": {"a": 9.337, "c": 5.843}, "sites": [["Nd", "2c", "1/3", "2/3", 0.25], ["Cl", "6h", 0.3858, 0.0935, 0.25], ["O", "6h", 0.0253, 0.469, 0.25], ["O", "6h", 0.2122, 0.0165, 0.25], ["O", "12i", 0.1992, 0.7447, 0.5495]], "relaxed_in": "r²SCAN", "starting_structure": "a measured one from the Crystallography Open Database"}, "values": {"sites": {"Nd": {"Vzz_1e21_V_per_m2": null}, "Cl": {"Vzz_1e21_V_per_m2": -3.11, "asymmetry": 0.02, "Vzz_axis": "at right angles to c (towards a neighbouring O)", "isotope": "35Cl", "quadrupole_coupling_size_MHz": 6.14, "highest_NQR_line_MHz": 3.07}, "O1": {"Vzz_1e21_V_per_m2": 20.1, "asymmetry": 0.05, "isotope": "17O", "quadrupole_coupling_size_MHz": 12.4, "highest_NQR_line_MHz": 3.73}, "O2": {"Vzz_1e21_V_per_m2": 18.4, "asymmetry": 0.01, "isotope": "17O", "quadrupole_coupling_size_MHz": 11.4, "highest_NQR_line_MHz": 3.42}, "O3": {"Vzz_1e21_V_per_m2": 20.2, "asymmetry": 0.01, "isotope": "17O", "quadrupole_coupling_size_MHz": 12.5, "highest_NQR_line_MHz": 3.75}}}, "ground_state": {"method": "r²SCAN", "program": "our DFT code", "energy_above_hull_meV_per_atom": 106, "magnetic_order_without_4f_moments": "none"}, "notes_on_the_results": {"notes": ["In 10²¹ V/m², Vzz comes out as −6.04 (asymmetry 0.00) at Nd. That isn't given as a value, since the 4f electrons are frozen as a round shell, which leaves out their own gradient.", "Among the atoms of Cl, Vzz lies along 3 different directions.", "By Löwdin's projections, Cl's p orbital along the axis of Vzz holds 0.98 electrons, and the two across it 1.01 each on average. These counts move charge from anions to cations, so they compare only between sites with like neighbours, and to about 0.03 electron. In our tests an imbalance of under 0.2 electron followed the gradient poorly.", "The remaining notes are on the crystal's structure and ground state.", "Learned potentials relaxed some other structures of this formula and put them higher, and DFT didn't calculate them, so one may still be lower."]}, "run_times": {"this_property": ["Our DFT code, r²SCAN single point with electric field gradients (32 atoms, 112 k-points): 10 s on 16 vCPUs (AMD EPYC).", "Our DFT code, r²SCAN single point (32 atoms, 112 k-points): 12 s on 16 vCPUs (AMD EPYC).", "Together these used 5.9 vCPU-minutes."]}}